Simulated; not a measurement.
{"formula": "RhIrB", "space_group": "Fdd2", "property": "magnetic ground state among collinear orders", "method": {"name": "r²SCAN", "program": "dft", "known_error": "On metals with no moment on V to Ni or in an f shell in our tests, it told rightly whether a magnet has a net moment or is an antiferromagnet in 4 of 7, gave moments to 7 of 18 that have no magnetic order, and made weak magnets' moments several times too large. Its competing phases and elements may have used any of our builds. Put on one zero, their energies agreed within 0.13 meV per atom in nine of ten, but about one magnetic run in fifty ended in another state."}, "notes": ["The moments are spins alone, and a site's is that within a sphere whose radius is about 0.4 of its atom's shortest bond.", "The values with spin–orbit coupling rest on a further run, with no atom moved and the spins started along c. All the others leave it out."], "caution": "Some of these results are doubtful; see the notes after them.", "structure": {"cell": {"a": 8.614, "b": 10.149, "c": 6.602}, "sites": [["Rh", "16b", 0.072, 0.1144, 0], ["Ir", "16b", 0.0182, 0.1316, 0.4243], ["B", "16b", 0.0503, 0.2285, 0.7033]], "relaxed_in": "r²SCAN", "starting_structure": "a calculated one from the Alexandria database"}, "values": {"magnetic_order": "ferromagnetic", "kind_of_order_is_decided_in_this_method": false, "net_moment_μB_per_formula_unit": 0.26, "magnetisation_T": 0.085, "site_moments_μB": {"Rh": 0.19, "Ir": 0.05}, "spin_polarisation_at_fermi_level_percent": -7, "with_spin_orbit": {"sizes_of_spin_moments_μB": {"Rh": 0.08}, "net_spin_moment_μB_per_formula_unit": 0.12}, "without_it_on_the_same_k_points": {"sizes_of_spin_moments_μB": {"Rh": 0.24}, "net_spin_moment_μB_per_formula_unit": 0.34}, "list_of_orders": [{"order": "parallel spins (0.1 μB on Rh)", "energy_meV_per_magnetic_atom": 0}, {"order": "no moments", "energy_meV_per_magnetic_atom": 0.1}]}, "ground_state": {"method": "r²SCAN", "program": "dft", "energy_above_hull_meV_per_atom": 39}, "notes_on_the_results": {"notes": ["By their coarse meshes of k-points, the list's energies can be several meV off.", "The polarisation is averaged over about 0.1 eV, and is negative since it favours the minority spin.", "Another structure of this formula, one from Alexandria in space group Pnma, lies 25 meV per atom below the crystal.", "The magnetic order is undecided, since the lowest states are too close to rank with confidence. The values are for one of them. DFT often gives a metal weak moments that the real one lacks, so this one's may not be real.", "This is the lowest state found from nine collinear starts. The list's distances and energies, per Rh, are from rougher runs with fewer k-points, on the structure relaxed from parallel spins. With the full k-points, and relaxed only where that promised a gain, the best other state lies 0.9 meV per Rh higher."]}}